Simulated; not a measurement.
{"molecule": "Te2", "what": "The cross section and rate for the ionisation of ditellurium by electrons, with its polarisability, in the gas", "formula": "Te2", "smiles": "[Te][Te]", "about": "Each species is calculated as one molecule in vacuum, in its lowest form found. Molecules are chosen to fill series, and some have never been made.", "series": ["The ions of the elements' diatomic molecules, in the gas"], "method": {"structure": "The lowest form found of the neutral, a triplet, from starts that the learned potential OrbMol-v2 proposed. It was relaxed in ωB97X-D3(BJ), in PySCF.", "cross_section": "The binary-encounter-Bethe (BEB) model of Kim and Rudd (Phys. Rev. A 50, 3954), a formula with no fitted constant, on the binding and kinetic energies of Hartree–Fock orbitals from PySCF 2.15.1. Those are in def2-TZVP. The level with the largest share (85%) of the orbital that ωB97X-D3(BJ)'s ion lacks is moved to ωB97M-V's vertical ionisation energy, as is any that lies above that, and the others keep Hartree–Fock's energies, which are often too deep. The rates depend strongly on those levels, so they're rougher than the peak. It's the total over all the ions that a collision gives, but leaves out excitation followed by autoionisation. Orbitals of like energies are listed together. Atoms beyond Ne have that basis uncontracted, and SBKJC core potentials, after Huo and Kim (Chem. Phys. Lett. 319, 576). Ionisation from those cores is left out.", "on_G₀W₀'s_levels": "The same sum, on ωB97X-D3(BJ)'s orbitals in that basis, with their binding energies from PySCF's G₀W₀ (density-fitted, by analytic continuation), and with no level moved. Each estimates a band of the photoelectron spectrum, without spin–orbit coupling, though beyond about 20 eV a real band often breaks up into satellites. Levels that DFT puts deeper than 40 eV only keep DFT's energies, and are marked so. A level's make-up is Löwdin's, in the free atoms' orbitals. Each spin has levels of its own, which only roughly stand for the ion's multiplets.", "dipole_and_polarisability": "ωB97M-V without its VV10 term, in PySCF, with all electrons in x2c-TZVPPall and diffuse functions. The polarisability is the electronic part alone, from the dipole in small static fields."}, "checks_against_measurements": ["On 13 measured peak cross sections of main-group molecules (etchants, CO2 and halides of Si, Ga, Ge and Sn), BEB on Hartree–Fock's levels is off by a mean of 1.54 Å² (20.6%), and it misses the limits that were set beforehand (20% in values, 50% in their differences, and 85% of those with the right sign). Its mean signed error is -9.8%, and its largest is 3.71 Å². Its differences between related molecules are 38% off, and 10 of the 11 that are clearly not zero have the right sign. On those 13, BEB on G₀W₀'s levels is off by 22.7%, and misses the limits too. On 7 more (alcohols, oxides of nitrogen and C2H2), which are too few to judge, the two are off by 12.5% and 20.6%, or 16.1% and 19.5% with a rough value for SiMe4.", "The rates, and the cross sections away from the peak, aren't checked.", "On 240 measured photoelectron bands up to 20 eV, of 50 small closed-shell molecules with no metal (matched in order), G₀W₀ is off by a mean of 0.24 eV (1.6%) and at most 1.0 eV, which passes the limit of 3% that was set beforehand. On 58 measured first bands of closed shells, many with heavy atoms, G₀W₀ is off by a mean of 0.15 eV (1.3%) and at most 0.5 eV, which passes the limit of 3% that was set beforehand. Radicals' aren't checked.", "On 16 measured polarisabilities (of hydrides, halides, three metallocenes and OsO4), ωB97M-V is off by a mean of 0.31 Å³ (3.6%), which passes the limit of 6% that was set beforehand, as do its trends. It had no case like this one, so this counts as unchecked."], "doubts": ["Some of these results are doubtful; see the notes after them."], "vertical_ionisation_energy_eV": {"ωB97M-V": 8.18, "PBE0-D3(BJ)": 8.18, "r²SCAN-D4": 8.18, "B2GP-PLYP-D3(BJ)": 8.22, "CCSD(T)": 7.96}, "Hartree–Fock_orbitals_[binding_eV,kinetic_eV,electrons]": [[8.6, 12.8, 2, "moved to the ionisation energy"], [8.7, 9.5, 2], [10.6, 12.4, 1], [11.2, 12.6, 1], [11.3, 10.6, 2], [17.4, 10.7, 1], [20.4, 10.7, 1], [23.1, 8.1, 1], [24.6, 8.2, 1]], "BEB_cross_section_Å²": {"10 eV": 1.09, "12 eV": 2.68, "15 eV": 5.1, "20 eV": 7.8, "30 eV": 10.5, "50 eV": 11.4, "70 eV": 10.8, "100 eV": 9.63, "200 eV": 6.73, "500 eV": 3.59, "1000 eV": 2.09}, "its_peak": {"eV": 47, "Å²": 11.4}, "BEB_rate_coefficient_for_Maxwellian_electrons_m³_per_s": {"kT = 2 eV": {"value": 1.3e-15, "with_the_methods'_highest_and_lowest_ionisation_energies": [1.3e-15, 1.4e-15]}, "kT = 3 eV": {"value": 7.2e-15, "with_the_methods'_highest_and_lowest_ionisation_energies": [7.1e-15, 7.6e-15]}, "kT = 5 eV": {"value": 3.3e-14, "with_the_methods'_highest_and_lowest_ionisation_energies": [3.3e-14, 3.4e-14]}, "kT = 10 eV": {"value": 1.2e-13, "with_the_methods'_highest_and_lowest_ionisation_energies": [1.2e-13, 1.2e-13]}}, "on_G₀W₀'s_levels": {"G₀W₀_levels_[binding_eV,kinetic_eV,electrons,make-up]": [[8.1, 13.0, 2, "100% Te 5p"], [9.1, 9.9, 2, "98% Te 5p"], [10.4, 10.6, 2, "99% Te 5p"], [10.5, 12.5, 1, "86% Te 5p"], [11.0, 12.7, 1, "88% Te 5p"], [16.4, 10.9, 1, "87% Te 5s"], [17.7, 10.9, 1, "88% Te 5s"], [20.3, 8.2, 1, "88% Te 5s"], [21.1, 8.3, 1, "91% Te 5s"]], "BEB_cross_section_Å²": {"10 eV": 0.934, "12 eV": 2.69, "15 eV": 5.16, "20 eV": 7.98, "30 eV": 10.9, "50 eV": 11.9, "70 eV": 11.3, "100 eV": 9.99, "200 eV": 6.97, "500 eV": 3.71, "1000 eV": 2.16}, "its_peak": {"eV": 46, "Å²": 11.9}, "BEB_rate_coefficient_for_Maxwellian_electrons_m³_per_s": {"kT = 2 eV": 1.2e-15, "kT = 3 eV": 7.2e-15, "kT = 5 eV": 3.3e-14, "kT = 10 eV": 1.2e-13}, "agreement": "Its first level, at 8.10 eV, is 4% below ωB97M-V's vertical ionisation energy without its spin–orbit shift. Its peak is 4% above that on Hartree–Fock's levels, and its rate at kT = 3 eV is within 1% of theirs."}, "in_ωB97M-V": {"dipole_moment_D": 0.01, "mean_polarisability_Å³": 12.9}, "atoms_in_ωB97X-D3(BJ)_Å": "Te 0.000 0.000 0.000; Te -2.496 0.009 0.128", "notes_on_the_results": {"doubts": ["In ωB97M-V, Te2⁺ at the neutral's structure is a mixture of spins (⟨S²⟩ is 1.03, against 0.75 for a pure doublet), and no energy is corrected for that."]}, "run_times": ["ωB97X-D3(BJ) relaxations of a neutral species, with its vibrations, and its single points in four functionals and with spin–orbit coupling, and its ions at that structure, its Hartree–Fock orbitals and its dipole in small fields, in PySCF (2 atoms): 218 s on 4 vCPUs (AMD EPYC).", "ωB97X-D3(BJ) single points of a neutral and its cation, with the neutral's Hartree–Fock orbitals and G0W0 levels, in PySCF (2 atoms): 28 s on 4 vCPUs (AMD EPYC)."]}